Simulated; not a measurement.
{"formula": "CsRbBi", "space_group": "R3m", "property": "electric field gradients and quadrupole couplings", "method": {"name": "r²SCAN+rVV10", "program": "dft", "known_error": "In our tests on 74 crystals, 83 quadrupole couplings of various elements lay typically 10% from the measured ones, and within 25% four times in five, though small ones can be far off."}, "notes": ["The gradients are for atoms at rest. Vzz is the tensor's principal value of largest size. A coupling is the size of eQVzz/h, for the isotope's tabulated quadrupole moment Q (Stone, IAEA, INDC(NDS)-0833, 2021, and for Bi arXiv:2503.19488). A site's number counts its element's sites in the structure's order. The gradients are calculated with harder PAW data than usual, which can change the gradients at elements other than Bi by about a tenth.", "Spin–orbit coupling is left out, which can move the gradients at and beside Bi. In our tests it moved some heavy elements' by next to nothing, and Bi's in Bi₂Se₃ by over half.", "The remaining notes are on the crystal's structure and ground state.", "Without spin–orbit coupling, the gap in r²SCAN+rVV10 of a compound of Pb, Bi or Po can be far wider than the real one, as it is in PbTe and Bi₂Te₃.", "With spin–orbit coupling a gap in r²SCAN+rVV10 is usually too narrow, so it needn't be nearer the real one than the gap without."], "structure": {"cell": {"a": 6.359, "c": 25.525}, "sites": [["Cs", "3a", 0, 0, 0], ["Cs", "3a", 0, 0, 0.1492], ["Rb", "3a", 0, 0, 0.4381], ["Rb", "3a", 0, 0, 0.5905], ["Bi", "3a", 0, 0, 0.7354], ["Bi", "3a", 0, 0, 0.8572]], "relaxed_in": "r²SCAN+rVV10", "starting_structure": "a calculated one from the Alexandria database"}, "values": {"sites": {"Cs1": {"Vzz_1e21_V_per_m2": 2.44, "asymmetry": 0.0, "isotope": "133Cs", "quadrupole_coupling_size_MHz": 0.203, "highest_NQR_line_MHz": 0.043}, "Cs2": {"Vzz_1e21_V_per_m2": 3.78, "asymmetry": 0.0, "isotope": "133Cs", "quadrupole_coupling_size_MHz": 0.314, "highest_NQR_line_MHz": 0.067}, "Rb1": {"Vzz_1e21_V_per_m2": 2.59, "asymmetry": 0.0, "isotope": "87Rb", "quadrupole_coupling_size_MHz": 8.35, "highest_NQR_line_MHz": 4.17}, "Rb2": {"Vzz_1e21_V_per_m2": 1.14, "asymmetry": 0.0, "isotope": "87Rb", "quadrupole_coupling_size_MHz": 3.69, "highest_NQR_line_MHz": 1.84}, "Bi1": {"Vzz_1e21_V_per_m2": 96.8, "asymmetry": 0.0, "Vzz_axis": "along c (towards a neighbouring Bi)", "isotope": "209Bi", "quadrupole_coupling_size_MHz": 988, "highest_NQR_line_MHz": 165}, "Bi2": {"Vzz_1e21_V_per_m2": 98.4, "asymmetry": 0.0, "Vzz_axis": "along c (towards a neighbouring Bi)", "isotope": "209Bi", "quadrupole_coupling_size_MHz": 1005, "highest_NQR_line_MHz": 167}}}, "ground_state": {"method": "r²SCAN+rVV10", "program": "dft", "energy_above_hull_meV_per_atom": 23, "magnetic_order": "none"}, "notes_on_the_results": {"notes": ["By Löwdin's projections, Bi1's p orbital along the axis of Vzz holds 0.96 electrons, and the two across it 1.50 each on average; Bi2's p orbital along the axis of Vzz holds 0.92 electrons, and the two across it 1.48 each on average. These counts move charge from anions to cations, so they compare only between sites with like neighbours, and to about 0.03 electron. In our tests such counts followed large changes of a gradient, but not always those of about 10%.", "The remaining notes are on the crystal's structure and ground state.", "Spin–orbit coupling takes the ground state's density of states at the Fermi level from 0.00 to 0.20 per eV per atom."]}, "run_times": {"this_property": ["r²SCAN+rVV10 single point with electric field gradients (6 atoms, 196 k-points, 800 eV cutoff): 52 s on 4 vCPUs (AMD EPYC).", "r²SCAN+rVV10 single point (6 atoms, 196 k-points): 36 s on 4 vCPUs (Intel Xeon).", "Together these used 5.9 vCPU-minutes."]}}